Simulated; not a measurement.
{"formula": "Zr3Bi", "space_group": "P2_1/m", "property": "plasma frequency and Fermi velocity", "method": {"name": "r²SCAN", "program": "The DFT code and BoltzTraP2 26.3.1", "known_error": "In our tests on 28 metals, its plasma frequencies missed the measured ones by 13% in the median and were mostly too high, most of all in the magnets Fe and FeSn, at 1.7 and 2.6 times the measured."}, "notes": ["BoltzTraP2 interpolated the bands from 794 irreducible k-points. The sums over the Fermi surface are at 300 K, without spin–orbit coupling. The plasma frequency is Drude's, unscreened. All electrons are taken to have one mean free path λ, which isn't calculated. Correlations that make electrons heavier are left out."], "caution": "The crystal's structure or ground state is in some doubt; see the notes after the results.", "values": {"plasma_frequency_eV": 2.66, "rms_fermi_velocity_1e5_m_per_s": 2.83, "resistivity_times_mean_free_path_1e-16_ohm_m2": 20.9, "lowest_plasma_frequency_eV": 1.96, "highest_plasma_frequency_eV": 2.97, "resistivity_times_mean_free_path_along_best_axis_1e-16_ohm_m2": 16.8, "resistivity_times_mean_free_path_along_worst_axis_1e-16_ohm_m2": 36.4}, "structure": {"cell": {"a": 6.698, "b": 3.944, "c": 7.765, "beta": 109.84}, "sites": [["Zr", "2e", 0.0621, 0.25, 0.3762], ["Zr", "2e", 0.2995, 0.25, 0.8907], ["Zr", "2e", 0.5967, 0.25, 0.384], ["Bi", "2e", 0.7511, 0.25, 0.8295]], "relaxed_in": "r²SCAN", "starting_structure": "a calculated one from the Alexandria database"}, "ground_state": {"method": "r²SCAN", "program": "dft", "energy_above_hull_meV_per_atom": 55, "magnetic_order": "none"}, "notes_on_the_results": {"notes": ["The plasma frequency is 2.97 eV along b, 2.93 at 6° from a and 1.96 at 6° from the normal to the ab plane, with a root mean square of 2.66. On their own k-mesh, these sums have 0.82 states per eV and atom at the Fermi level.", "The resistivity times λ is 16.8 × 10⁻¹⁶ Ω m² along b, 17.7 at 5° from a and 36.4 at 5° from the normal to the ab plane, with a harmonic mean of 20.9.", "The remaining notes are on the crystal's structure and ground state.", "The crystal lies 55 meV per atom above another structure of this formula, one from the Materials Project in space group I-4."]}, "run_times": {"this_property": ["r²SCAN single point with band energies, 5 runs (8 atoms, 240 k-points): from 6 s (bands at 109 k-points) to 23 s (bands at 320 k-points) on 16 vCPUs, summing to 74 s.", "BoltzTraP2, band interpolation and Boltzmann transport, 3 runs (8 atoms, 7 bands): from 3 s (109 irreducible k-points) to 6 s (794 irreducible k-points) on 4 vCPUs (AMD EPYC), summing to 13 s.", "Together these used 21 vCPU-minutes."]}}